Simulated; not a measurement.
{"formula": "Rb2LaHgF8", "space_group": "P-1", "property": "Bader charges", "method": {"name": "r²SCAN, with Bader's analysis of the density", "program": "our DFT code", "known_error": "In our tests on over 100 crystals, our DFT code's and VASP's mean charges of an element differed by 0.01 e in the median, and by about 0.3 e at most, in perchlorates, where our DFT code's match a calculation with all the electrons."}, "notes": ["Sites are numbered by element in the order of the structure's list, and are given only where an element's atoms differ by 0.05 e or more.", "A Bader charge is not an oxidation state: in a salt it's usually smaller, and in an alloy it also counts how the atoms share the space.", "Our own script averages the atoms' charges, and gives any maximum of the density on a bond between two like atoms of a non-metal or metalloid to those atoms.", "The values leave out spin–orbit coupling.", "The remaining notes are on the crystal's structure and ground state.", "r²SCAN can choose the wrong magnetic order, or give one to a crystal that really has none."], "caution": "The crystal's structure or ground state is in some doubt; see the notes after the results.", "values": {"mean_charges_e": {"Rb": 0.91, "La": 2.37, "Hg": 1.62, "F": -0.73}, "charges_of_unlike_sites_e": {"F1": -0.81, "F2": -0.66, "F3": -0.62, "F4": -0.82}, "mean_basin_volumes_Å3": {"Rb": 24.8, "La": 18.6, "Hg": 16.7, "F": 15.4}}, "structure": {"cell": {"a": 4.104, "b": 6.494, "c": 8.143, "alpha": 86, "beta": 89.49, "gamma": 86.58}, "sites": [["Rb", "2i", 0.4996, 0.5009, 0.7438], ["La", "1a", 0, 0, 0], ["Hg", "1b", 0, 0, 0.5], ["F", "2i", 0.0291, 0.2251, 0.7661], ["F", "2i", 0.0413, 0.1796, 0.2749], ["F", "2i", 0.4146, 0.8084, 0.4828], ["F", "2i", 0.4966, 0.2047, 0.0222]], "relaxed_in": "r²SCAN", "starting_structure": "a calculated one from the Alexandria database"}, "ground_state": {"method": "r²SCAN", "program": "our DFT code", "energy_above_hull_meV_per_atom": 59, "magnetic_order": "ferromagnetic", "kind_of_order_is_decided_in_this_method": false}, "notes_on_the_results": {"notes": ["The basins leave out 4% of the cell, where the density is under 0.001 electrons per bohr³.", "The remaining notes are on the crystal's structure and ground state.", "The magnetic order is undecided, since the lowest states are too close to rank with confidence.", "At its size, the gap in r²SCAN is typically 20 to 40% too narrow, by our tests, and can be under half the real one."]}, "run_times": {"this_property": ["Our DFT code, r²SCAN single point with Bader charges (12 atoms, 216 k-points, spin-polarised): 43 s on 16 vCPUs (Intel Xeon)."]}}